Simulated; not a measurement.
{"formula": "FeF3", "space_group": "Pm-3m", "property": "infrared spectrum", "method": {"name": "r²SCAN+U (U = 2.5 eV on Fe), from the harmonic vibrations at Γ and the Born charges, with those charges from Berry phases, and with the electronic permittivity in HSE06", "program": "dft", "known_error": "In our tests of r²SCAN on 200 measured infrared and Raman lines of 41 crystals, half of the frequencies were within 1.6% and nine in ten within 7%, soft ones worst, but no intensity was compared with a measurement; none of those tests was on a magnet."}, "notes": ["In our tests HSE06's electronic permittivity was 5% below the measured one in MnO, and 7 to 25% below PBEsol+U's in four oxides.", "By symmetry, the optical modes are 2T1u, seen in infrared spectra alone; and T2u, seen in neither.", "Only a few kinds of bond are examined in naming a mode's motion, so it may also stretch others.", "The lines are at their harmonic, transverse frequencies. Stability away from Γ wasn't calculated. Intensities are areas, averaged over directions and for a mole of the formula as it's written. A relative one has the largest as 100, and is null where symmetry forbids the line. Only the main shares of the kinetic energy are given.", "The remaining notes are on the crystal's structure and ground state.", "In our tests on five chlorides and bromides, the gap in r²SCAN with a U was up to 1.5 eV too narrow. We have tested no fluoride, whose gap may be several eV too narrow.", "r²SCAN+U can choose the wrong magnetic order, or give one to a crystal that really has none."], "structure": {"cell": {"a": 3.855}, "sites": [["Fe", "1a", 0, 0, 0], ["F", "3d", 0.5, 0, 0]], "relaxed_in": "r²SCAN+U (U = 2.5 eV on Fe)", "starting_structure": "a calculated one from the Materials Project"}, "values": {"infrared_active_lines": 2, "strongest_line_cm-1": 521, "its_intensity_km_per_mol": 1385, "total_intensity_km_per_mol": 1959, "highest_polar_longitudinal_frequency_cm-1": 685, "lines": [{"frequency_cm-1": 155, "symmetry": "T2u", "relative_intensity": null, "raman_active": false, "kinetic_energy": "F 100%"}, {"frequency_cm-1": 205, "symmetry": "T1u", "relative_intensity": 41, "raman_active": false, "kinetic_energy": "F 63%, Fe 37%"}, {"frequency_cm-1": 521, "symmetry": "T1u", "relative_intensity": 100, "raman_active": false, "kinetic_energy": "F 87%", "motion": "stretches Fe–F"}]}, "ground_state": {"method": "r²SCAN+U", "program": "dft", "energy_above_hull_meV_per_atom": 9, "magnetic_order": "antiferromagnetic"}, "notes_on_the_results": {"notes": ["The Born charges, as means over directions and each element's atoms, are 3.88 for Fe and −1.29 for F. A line's dipole needn't follow from the mean Born charges, since their principal values run from −2.60 to −0.64 for F. A flat surface's strongest phonon polariton, at which the permittivity is −1, lies at 638 cm⁻¹.", "The remaining notes are on the crystal's structure and ground state.", "The crystal's relaxation began in space group P321 with 12 atoms in the primitive cell, and ended within 0.03 Å of the higher symmetry of space group Pm-3m.", "The crystal lies 9 meV per atom above another structure of this formula, a measured one (COD 1000476) in space group R-3c."]}, "run_times": {"this_property": ["r²SCAN+U finite-difference Γ-point phonons with their ground state (8 atoms, 5×5×5 k-mesh, spin-polarised): 21 s on 16 vCPUs (Intel Xeon).", "r²SCAN+U single point with Berry-phase polarisation, 4 runs (8 atoms, 5×5×5 k-mesh, spin-polarised): 9 to 26 s each on 4 vCPUs (Intel Xeon), summing to 66 s.", "HSE06 single point (8 atoms, 3×3×3 k-mesh, spin-polarised): 8 s on 16 vCPUs (Intel Xeon).", "HSE06 DFPT permittivity and Born charges with their ground state (8 atoms, 3×3×3 k-mesh, further k-points of its own for the field's response, spin-polarised): 92 s on 16 vCPUs (Intel Xeon).", "Together these used 37 vCPU-minutes."]}}